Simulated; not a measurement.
{"title": "Selective deposition: HfCp(NMe₂)₃ [(cyclopentadienyl)tris(dimethylamido)hafnium] on a layer of the inhibitor Si(nPr)Cl₃ [trichloro(propyl)silane] on bare Ru(0001)", "layer": {"each_molecule_binds_by": "Si(nPr)Cl₃ → SiC₃H₇Cl* + 2 Cl*", "molecules_in_the_full_cell": 2, "molecules_per_nm2": 1.3, "note": "The layer is taken as given here, whether or not it would form and last at a process's temperature."}, "notation": "A star marks what is bound to the surface, and an inhibitor's group is written as its formula in square brackets.", "series": [{"series": "Selective deposition: HfCp(NMe₂)₃ [(cyclopentadienyl)tris(dimethylamido)hafnium] on a layer of Si(nPr)Cl₃ [trichloro(propyl)silane] on each surface", "what_changes": "the surface"}, {"series": "Selective deposition: each precursor on a layer of Si(nPr)Cl₃ [trichloro(propyl)silane] on bare Ru(0001)", "what_changes": "the precursor"}, {"series": "Selective deposition: HfCp(NMe₂)₃ [(cyclopentadienyl)tris(dimethylamido)hafnium] on a layer of each inhibitor on bare Ru(0001)", "what_changes": "the inhibitor"}], "method": {"slab": "The slab was cut from the bulk crystal, with 4 atomic layers. The lowest 2 are held at the bulk's places. Its pattern was then repeated in a wider cell. Learned potentials proposed the layer's packing. For this record DFT relaxed all but the 50 held atoms of the slab's 128 (Ru₁₀₀Si₂C₆H₁₄Cl₆), in a periodic cell of 13.49 by 13.49 Å at 120° (1.57 nm²) that is 27.5 Å high. Those atoms and that height are the full layer's.", "dft": "Plane-wave PAW DFT, with a cutoff of 510 eV (around which the plane waves fade out), a 2×2 mesh of k-points shifted from Γ by 0.5 and 0.5 of a step, Gaussian smearing of 0.2 eV and a dipole correction. Each gas is one molecule in a box, at the same cutoff. Structures were converged on r²SCAN+rVV10's own forces, to 0.05 eV/Å, or at worst 0.1, unless a doubt says otherwise, by our optimiser, in which a learned potential only chooses the next point. Each energy is then a single point with a search for lower electronic states, magnetic ones included. The values in optB88-vdW and rev-vdW-DF2 are such single points on r²SCAN+rVV10's structures, and not those methods' own minima or saddles.", "search": "The structures were proposed by the potential PET-MAD (PET-MAD-S 1.6, learned from r²SCAN without spin), with D3(BJ) added. For binding, the whole precursor was dropped on the layer from up to 32 starts, and the lowest were briefly annealed with the layer. A reaction's own start counts as bound too, unless the potential's way in to it has a hump that would hinder it. A lower start behind such a hump is noted, or listed as a reaction if it binds by over 1.8 eV. Each search's energies count from the lowest, in DFT, of a few forms of the layer alone, among them any lower one that it had itself made. These reactions were searched, unless a note says otherwise: the sort that is fastest on the clean face and up to two others, at the roomiest places that the layer leaves, and the likeliest of a few sorts of attack on the inhibitor. For each, the precursor was lowered into the layer from up to 32 starts, held with its bonds half made, and annealed. The lowest structures were climbed to saddles, or scanned along those bonds. Where the top was low, the precursor was also drawn back out by stages, to look for a higher point on its way in. DFT then converged the best path's top and its products, but didn't follow the path between them. A saddle has a negative curvature in DFT along the reacting bonds, and may have soft unstable motions besides. Where none was reached, the top is a structure that springs held, without the springs' energy, which can lie above or below the true saddle. Where the way in has a top too, the values are for the one whose free energy at 500 K is estimated to be higher, and each rate takes whichever is higher by its own method and temperature. A second learned potential also annealed some of the best structures, and its structure is used where DFT found that clearly lower. A lower pose or path, or another reaction altogether, may exist.", "states": "All of these are r²SCAN+rVV10's, unless a key names another method. An atom's number is its place in the cell, and a bonded neighbour is any atom within about 1.3 times the sum of the covalent radii, which at a saddle can be a mere contact. Energies count from the surface before the step, with any arriving gas far away. The dipole is the whole cell's, and is positive where its positive end is on top. The room above a site is the mean distance to the inhibitors' nearest heavy atom from points 1.5, 3 and 4.5 Å above it, each counted up to 6 Å. Positions are those of the precursor and the atoms that hold it, with the vacuum along +z.", "rates": "Rates are by transition-state theory, from each named method's energies on r²SCAN+rVV10's structures, with a value for each temperature. The spread is the range of the methods' logarithms. rev-vdW-DF2 and optB88-vdW are close kin, so their agreement shows little. Gases are ideal, with their translation, rigid rotation, symmetry number and spin. Estimated vibrations come from a rule of ours, which turns a gas's rigid motions into soft vibrations and is fitted to calculated ones, so their prefactors are only typical ones. On 919 calculated states, most of them outside that fit, it misses the free energy's thermal part by 12% on average (about 13-fold in a rate at 280 °C), and by far more with bulky ligands, so it's shifted to match a like calculated state where there is one. For a bulky precursor that is bonded or reacting on an insulator's layer, that shift instead comes from fits of ours to how tightly its structure is held, made on about 4,000 calculated states. With each face left out in turn, they miss those states' thermal part by 5% on average (about threefold in a rate at 250 °C). They're less sure in the most crowded states, and at a top that is no saddle. On a conductor's layer the same fits are used, and are less sure, since they were made on insulators. They're corrected there by half of their mean miss on the clean face, for that precursor or else for others. Every site is taken to cover 0.2 nm², to match the calculated one, to ignore its neighbours and to trap each molecule that strikes it while it's empty. Desorption follows from that by detailed balance. “At once” marks a constant over kT/h, about 10¹³ s⁻¹, where this theory fails and no spread is given. A reaction's rate is how fast an unreacted site is converted for good, if that were its only reaction. A product can fall back until its by-product leaves, or until a further step uses it up, which is assumed to take a second. Only the time that a site spends unreacted is counted, so a rate can exceed that step's. An H atom that splits off an arriving molecule on a metal is assumed not to return. The rate includes the wait for a molecule, so it can't exceed the collisions, and methods that all reach that limit may still differ on the barrier. Tunnelling, other conformers and a weakly bound molecule's free gliding are left out, so the spread isn't the whole error. These are single steps on an ideal face, and not rates of growth."}, "known_errors": ["This method's transition states missed our check against measurements: r²SCAN+rVV10 put 18 of 19, mostly of small molecules on silicon and metals, lower against the gas than experiments do, and was off by 0.38 eV on average (76% of their mean size, or 3.7 decades in a rate at 250 °C), and rev-vdW-DF2 by 0.30 eV (59%). A second check judged r²SCAN+rVV10's mean errors by pass marks that we fixed beforehand. Its measurements are mostly of small molecules, and its desorptions mostly of weakly bound ones, near 200 K. The 55 free-energy barriers to desorption from metals were 22% off, mostly too high, which passes, but is no better than guessing one value for all (rev-vdW-DF2 was 30% off, mostly too low, and misses). Without Au and Ag r²SCAN+rVV10's error is 32%, which would miss. The 31 on bare oxides and graphite were 18% off, which passes (rev-vdW-DF2 was 29% off, and misses). The 20 prefactors of desorption were 1.5 decades off, mostly too high, which only just passes, but is no better than guessing one value for all. The 16 free-energy barriers to a first reaction on metals were 26% off, mostly too low, which misses (rev-vdW-DF2 was 26% off, mostly too low, and misses). The 14 free-energy barriers to a layer's decomposition on metals were 51% off, mostly too high, which misses, and is no better than guessing one value for all (rev-vdW-DF2 was 50% off, and misses). The worst was four times too high, in a perfect layer that left its fragments no free site, and 3 more layers gave no value. The 10 chances that a precursor reacts at a collision were 4.2 decades off, too high in 8, which misses, and is no better than guessing one value for all (rev-vdW-DF2 was 4.0 decades off, too high in 8, and misses). About half of those references are our estimates from the dose that saturates a face, whereas the calculation is for its best site. The 12 chances that H₂ or CH₄ reacts at a collision with a metal were 1.6 decades off, too high in 12, which passes (rev-vdW-DF2 was 1.0 decades off, too high in 10, and passes). The 43 full layers' densities were 27% off, which misses. On metals the outcome was right for 42 of 43 molecules that react on heating, and 18 of 27 that leave whole, which misses. Another 5 of its slowest cases hadn't ended. No rate was checked for a precursor of Mo, Ru or Hf, on a native oxide, or for any precursor on a layer.", "The layer is one packing in a small periodic cell, on an ideal slab, and a missing molecule repeats in every cell. A real layer has a range of gaps, and boundaries and dirt, and can spread aside to make room. A co-reactant can also change it, as by hydrolysing a silane's remaining ligands. So these numbers don't say whether a real film grows. No barrier in a layer has been checked against a measurement.", "Forty cases on layers were searched again, from another seed and with twice the effort. In r²SCAN+rVV10, 76 bound states moved by 0.06 eV on average (5% of the binding), and three were lower by 0.2 to 0.9 eV. 126 reactions' tops moved by 0.15 eV (13% of their mean distance from the gas's level): 12 were lower by 0.2 to 1.3 eV, and 14 higher by 0.2 to 1.0. So the fastest rate at 250 °C moved over a hundredfold on 17 of 75 faces. Both searches share their potentials and their rules for sites, and can miss the same path.", "Outside the rates, energies are electronic ones, extrapolated to no smearing, with no zero-point, thermal or entropy terms and no spin–orbit coupling. They hold for this slab and coverage, and the slab's size wasn't varied for this case.", "These are calculated steps on ideal slabs, and no forecast of whether or where a film grows, even where the methods agree. A rule that we built on such steps called 22 of 50 published cases of selective deposition rightly (44%), where always saying “no selectivity” gets 25."], "on_the_full_layer": {"the_layer_alone": {"room_above_the_roomiest_site_Å": 3.5, "work_function_eV": 4.51, "dipole_e_Å": 0.55}, "binding": {"value": {"quantity": "adsorption energy of the whole precursor, which is negative where it binds", "eV": {"r²SCAN+rVV10": -2.67, "optB88-vdW": -2.41, "rev-vdW-DF2": -2.3}, "agreement": "The slab's 3 methods with dispersion agree on the sign, and span 0.37 eV, or 14% of r²SCAN+rVV10's value."}, "held_by": "bonding of its C to the face's Ru", "shortest_distances_Å": {"its C to the face's Ru": 2.16}, "height_of_its_Hf_above_the_undisturbed_layer's_highest_heavy_atom_Å": -1.3, "bader_charge_of_the_bound_molecule_e": -0.02}, "reactions": [{"sort": "scission of one of its C–H bonds", "equation": "HfCp(NMe₂)₃ → C₁₁H₂₂HfN₃* + H*, by C–H scission", "outcome": "DFT converged a saddle, which in the learned potential leads from the whole precursor to the products.", "doubts": ["Some of these results are doubtful; see the notes after them."], "values": [{"quantity": "energy of the saddle, from the layer and the gas apart", "eV": {"r²SCAN+rVV10": -1.48, "optB88-vdW": -1.24, "rev-vdW-DF2": -1.1}, "agreement": "The slab's 3 methods with dispersion agree on the sign, and span 0.38 eV, or 26% of r²SCAN+rVV10's value."}, {"quantity": "barrier, from the bound precursor to the saddle", "eV": {"r²SCAN+rVV10": 1.19, "optB88-vdW": 1.16, "rev-vdW-DF2": 1.2}, "agreement": "The slab's 3 methods with dispersion span 0.04 eV, or 3% of r²SCAN+rVV10's value."}, {"quantity": "that top less the same reaction's on the clean face, each from its own reactants apart, in its own cell and at its own best site, which needn't be the same one", "eV": {"r²SCAN+rVV10": 1.58, "optB88-vdW": 0.93, "rev-vdW-DF2": 1.23}, "agreement": "The slab's 3 methods with dispersion agree on the sign, and span 0.65 eV, or 41% of r²SCAN+rVV10's value."}, {"quantity": "reaction energy with all the products on the surface, from the layer and the gas apart", "eV": {"r²SCAN+rVV10": -2.09, "optB88-vdW": -1.77, "rev-vdW-DF2": -1.64}, "agreement": "The slab's 3 methods with dispersion agree on the sign, and span 0.45 eV, or 22% of r²SCAN+rVV10's value."}], "states": [{"state": "the reaction's top", "energy_eV": -1.48, "lengths_Å": {"C130–H135": 1.55, "H135–Ru79": 1.66, "C130–Ru79": 2.07}, "height_of_its_Hf_above_the_undisturbed_layer's_highest_heavy_atom_Å": -1.2, "bonded_neighbours_Å": {"Ru79": "H135 1.66, C130 2.07, 9 Ru at 2.68 to 2.78", "C130": "C134 1.47, C131 1.47, Ru79 2.07, Ru83 2.41, Ru78 2.44, Hf129 2.79", "H135": "Ru79 1.66"}, "bader_charges_e": {"Ru79": 0.09, "C130": -0.3, "H135": -0.01}, "work_function_eV": 3.85, "dipole_e_Å": 1.1}, {"state": "the products on the surface", "energy_eV": -2.09, "lengths_Å": {"C130–H135": 2.95, "H135–Ru79": 1.79, "C130–Ru79": 2.09}, "height_of_its_Hf_above_the_undisturbed_layer's_highest_heavy_atom_Å": -1.4, "bonded_neighbours_Å": {"Ru79": "H135 1.79, C130 2.09, 9 Ru at 2.66 to 2.77", "C130": "C131 1.47, C134 1.47, Ru79 2.09, Ru83 2.38, Ru78 2.42, Hf129 2.57", "H135": "Ru79 1.79, Ru80 1.90, Ru100 1.93"}, "bader_charges_e": {"Ru79": 0.21, "C130": -0.41, "H135": -0.26}, "work_function_eV": 4.06, "dipole_e_Å": 0.93}], "positions_Å": {"the reaction's top": "Ru78 6.74 0.78 12.33; Ru79 4.03 0.76 12.48; Ru83 5.39 3.11 12.29; Hf129 5.16 1.68 16.84; C130 5.16 1.48 14.06; C131 5.16 2.88 14.51; C132 6.42 3.13 15.17; C133 7.14 1.95 15.24; C134 6.39 0.89 14.60; H135 3.93 0.53 14.12; H136 4.29 3.50 14.63; H137 6.73 4.09 15.54; H138 8.10 1.82 15.70; H139 6.57 -0.17 14.73; C140 2.39 0.75 16.21; N141 3.62 0.38 16.87; C142 3.54 -0.95 17.44; H143 2.12 0.04 15.42; H144 1.55 0.79 16.92; H145 2.46 1.74 15.74; H146 4.49 -1.23 17.92; H147 2.75 -1.01 18.20; H148 3.31 -1.70 16.67; C149 5.34 4.44 18.03; N150 4.45 3.32 17.77; C151 3.08 3.66 18.10; H152 6.39 4.16 17.85; H153 5.11 5.30 17.39; H154 5.27 4.76 19.07; H155 2.71 4.50 17.50; H156 2.42 2.81 17.93; H157 3.00 3.95 19.16; C158 7.23 -0.29 17.81; N159 6.49 0.91 18.14; C160 6.94 1.47 19.40; H161 6.87 -0.75 16.88; H162 8.31 -0.09 17.68; H163 7.13 -1.05 18.60; H164 6.37 2.36 19.65; H165 8.01 1.73 19.38; H166 6.80 0.75 20.22"}, "notes_on_the_results": {"doubts": ["The search moved inhibitors by up to 1.7 Å across the face, and the energies include that. No barrier to those moves was calculated, so the layer may block more than this shows."]}}], "not_searched": ["No further reaction was searched, since in the learned potential the precursor reacts freely with the face itself."], "rates": {"celsius": [150, 250, 350], "gas_pressure_Pa": 10, "log10_collisions_with_a_site_per_second": [4.1, 4.1, 4.0], "the_whole_molecule": {"vibrations": "estimated", "entropy_of_adsorption_J_per_mol_K_at_250_C_and_1_bar": -240, "desorption": {"log10_prefactor_per_second_at_250_C": 20.4, "arrhenius_activation_energy_eV_at_250_C": {"r²SCAN+rVV10": 2.69, "rev-vdW-DF2": 2.32, "optB88-vdW": 2.42}, "log10_rate_constant_per_second": {"r²SCAN+rVV10": [-11.6, -5.5, -1.4], "rev-vdW-DF2": [-7.2, -1.9, 1.6], "optB88-vdW": [-8.5, -3.0, 0.8], "spread": [4.4, 3.6, 3.0]}}, "log10_share_of_sites_taken_if_it_did_not_react": {"r²SCAN+rVV10": [0.0, 0.0, 0.0], "rev-vdW-DF2": [0.0, 0.0, 0.0], "optB88-vdW": [0.0, 0.0, 0.0], "spread": [0.0, 0.0, 0.0]}}, "reactions": [{"equation": "HfCp(NMe₂)₃ → C₁₁H₂₂HfN₃* + H*, by C–H scission", "note": "By r²SCAN+rVV10 at 150 °C its H could return within a second, so its rate holds only if that H is carried off.", "vibrations": "estimated", "over_its_transition_state_from_the_bound_molecule": {"log10_prefactor_per_second_at_250_C": 13.9, "arrhenius_activation_energy_eV_at_250_C": {"r²SCAN+rVV10": 1.14, "rev-vdW-DF2": 1.15, "optB88-vdW": 1.12}, "log10_rate_constant_per_second": {"r²SCAN+rVV10": [0.3, 2.9, 4.7], "rev-vdW-DF2": [0.2, 2.8, 4.6], "optB88-vdW": [0.6, 3.2, 4.9], "spread": [0.4, 0.4, 0.3]}}, "log10_reverse_rate_constant_per_second": {"r²SCAN+rVV10": [5.6, 7.1, 8.1], "rev-vdW-DF2": [6.5, 7.8, 8.7], "optB88-vdW": [6.7, 7.9, 8.8], "spread": [1.1, 0.8, 0.7]}, "log10_chance_that_a_colliding_molecule_reacts_before_it_leaves": {"r²SCAN+rVV10": [0.0, 0.0, 0.0], "rev-vdW-DF2": [0.0, 0.0, 0.0], "optB88-vdW": [0.0, 0.0, 0.0], "spread": [0.0, 0.0, 0.0]}, "log10_rate_per_site_per_second": {"r²SCAN+rVV10": [0.3, 2.9, 4.0], "rev-vdW-DF2": [0.2, 2.8, 3.9], "optB88-vdW": [0.6, 3.1, 4.0], "spread": [0.4, 0.3, 0.1]}}]}}, "on_the_layer_with_one_molecule_missing": {"the_layer_alone": {"room_above_the_roomiest_site_Å": 5.2, "work_function_eV": 4.69, "dipole_e_Å": 0.42}, "binding": {"doubts": ["Some of these results are doubtful; see the notes after them."], "value": {"quantity": "adsorption energy of the whole precursor, which is negative where it binds", "eV": {"r²SCAN+rVV10": -3.74, "optB88-vdW": -2.96, "rev-vdW-DF2": -2.96}, "agreement": "The slab's 3 methods with dispersion agree on the sign, and span 0.78 eV, or 21% of r²SCAN+rVV10's value."}, "held_by": "bonding of its Hf to the face's Ru and bonding of its N to the face's Ru", "shortest_distances_Å": {"its N to the face's Ru": 2.19, "its Hf to the face's Ru": 3.0}, "height_of_its_Hf_above_the_undisturbed_layer's_highest_heavy_atom_Å": -0.8, "bader_charge_of_the_bound_molecule_e": 0.14, "notes_on_the_results": {"doubts": ["The search moved inhibitors by up to 2.7 Å across the face, and the energies include that. No barrier to those moves was calculated, so the layer may block more than this shows."]}}, "reactions": [{"sort": "scission of one of its C–H bonds", "equation": "HfCp(NMe₂)₃ → C₁₁H₂₂HfN₃* + H*, by C–H scission", "outcome": "DFT converged a saddle, which in the learned potential leads from the whole precursor to the products.", "doubts": ["Some of these results are doubtful; see the notes after them."], "values": [{"quantity": "energy of the saddle, from the layer and the gas apart", "eV": {"r²SCAN+rVV10": -3.34, "optB88-vdW": -2.49, "rev-vdW-DF2": -2.58}, "agreement": "The slab's 3 methods with dispersion agree on the sign, and span 0.85 eV, or 25% of r²SCAN+rVV10's value."}, {"quantity": "barrier, from the bound precursor to the saddle", "eV": {"r²SCAN+rVV10": 0.4, "optB88-vdW": 0.47, "rev-vdW-DF2": 0.38}, "agreement": "The slab's 3 methods with dispersion span 0.09 eV, or 22% of r²SCAN+rVV10's value."}, {"quantity": "that top less the same reaction's on the clean face, each from its own reactants apart, in its own cell and at its own best site, which needn't be the same one", "eV": {"r²SCAN+rVV10": -0.28, "optB88-vdW": -0.32, "rev-vdW-DF2": -0.25}, "agreement": "The slab's 3 methods with dispersion agree on the sign, and span 0.07 eV, or 25% of r²SCAN+rVV10's value."}, {"quantity": "reaction energy with all the products on the surface, from the layer and the gas apart", "eV": {"r²SCAN+rVV10": -4.29, "optB88-vdW": -3.33, "rev-vdW-DF2": -3.47}, "agreement": "The slab's 3 methods with dispersion agree on the sign, and span 0.96 eV, or 22% of r²SCAN+rVV10's value."}], "states": [{"state": "the reaction's top", "energy_eV": -3.34, "lengths_Å": {"C135–H140": 1.52, "H140–Ru87": 1.65, "C135–Ru87": 2.28}, "height_of_its_Hf_above_the_undisturbed_layer's_highest_heavy_atom_Å": -0.9, "bonded_neighbours_Å": {"Ru87": "H140 1.65, C135 2.28, 9 Ru at 2.61 to 2.76", "C135": "H138 1.10, H139 1.10, N136 1.45, Ru87 2.28", "H140": "Ru87 1.65"}, "bader_charges_e": {"Ru87": 0.06, "C135": 0.21, "H140": -0.02}, "work_function_eV": 3.52, "dipole_e_Å": 1.4}, {"state": "the products on the surface", "energy_eV": -4.29, "lengths_Å": {"C135–H140": 2.84, "H140–Ru87": 1.87, "C135–Ru87": 2.16}, "height_of_its_Hf_above_the_undisturbed_layer's_highest_heavy_atom_Å": -0.8, "bonded_neighbours_Å": {"Ru87": "H140 1.87, C135 2.16, 9 Ru at 2.56 to 2.83", "C135": "H139 1.10, H138 1.13, N136 1.46, Ru87 2.16, Ru88 2.53", "H140": "Ru86 1.83, Ru87 1.87, Ru91 1.89"}, "bader_charges_e": {"Ru87": 0.18, "C135": 0.11, "H140": -0.26}, "work_function_eV": 3.55, "dipole_e_Å": 1.37}], "positions_Å": {"the reaction's top": "Ru79 4.05 0.74 12.45; Ru82 8.08 3.08 12.26; Ru83 5.43 3.11 12.40; Ru84 2.65 3.15 12.46; Ru87 6.70 5.42 12.35; Hf115 4.11 2.47 14.99; C116 4.01 1.41 17.36; C117 5.31 1.95 17.21; C118 5.18 3.36 17.19; C119 3.81 3.68 17.27; C120 3.08 2.47 17.37; H121 3.77 0.36 17.46; H122 6.23 1.39 17.19; H123 5.98 4.07 17.13; H124 3.41 4.68 17.30; H125 2.02 2.37 17.50; C126 5.20 -0.47 15.05; N127 4.05 0.32 14.62; C128 2.86 -0.45 14.99; H129 5.15 -0.70 16.12; H130 5.21 -1.45 14.53; H131 6.15 0.03 14.83; H132 1.93 0.06 14.74; H133 2.86 -1.44 14.47; H134 2.85 -0.71 16.06; C135 6.14 4.96 14.51; N136 5.95 3.52 14.46; C137 7.20 2.88 14.86; H138 5.20 5.52 14.52; H139 6.70 5.25 15.42; H140 7.40 5.49 13.84; H141 7.48 3.16 15.89; H142 7.15 1.80 14.79; H143 8.08 3.25 14.27; C144 2.08 4.83 14.96; N145 2.20 3.42 14.60; C146 0.93 2.81 14.99; H147 1.27 5.34 14.37; H148 1.76 4.95 16.00; H149 3.02 5.38 14.80; H150 0.68 3.03 16.04; H151 0.92 1.73 14.84; H152 0.08 3.25 14.41"}, "notes_on_the_results": {"doubts": ["The search moved inhibitors by up to 2.7 Å across the face, and the energies include that. No barrier to those moves was calculated, so the layer may block more than this shows."]}}], "not_searched": ["No further reaction was searched, since in the learned potential the precursor reacts freely with the face itself."], "note_on_the_rates": "The bound precursor hardly leaves at these temperatures, so its metal is taken up however slowly it then reacts.", "rates": {"celsius": [150, 250, 350], "gas_pressure_Pa": 10, "log10_collisions_with_a_site_per_second": [4.1, 4.1, 4.0], "the_whole_molecule": {"vibrations": "estimated", "entropy_of_adsorption_J_per_mol_K_at_250_C_and_1_bar": -312, "desorption": {"log10_prefactor_per_second_at_250_C": 24.1, "arrhenius_activation_energy_eV_at_250_C": {"r²SCAN+rVV10": 3.67, "rev-vdW-DF2": 2.89, "optB88-vdW": 2.89}, "log10_rate_constant_per_second": {"r²SCAN+rVV10": [-19.6, -11.2, -5.6], "rev-vdW-DF2": [-10.4, -3.7, 0.7], "optB88-vdW": [-10.3, -3.7, 0.7], "spread": [9.3, 7.5, 6.3]}}, "log10_share_of_sites_taken_if_it_did_not_react": {"r²SCAN+rVV10": [0.0, 0.0, 0.0], "rev-vdW-DF2": [0.0, 0.0, 0.0], "optB88-vdW": [0.0, 0.0, 0.0], "spread": [0.0, 0.0, 0.0]}}, "reactions": [{"equation": "HfCp(NMe₂)₃ → C₁₁H₂₂HfN₃* + H*, by C–H scission", "vibrations": "estimated", "over_its_transition_state_from_the_bound_molecule": {"log10_prefactor_per_second_at_250_C": 13.2, "arrhenius_activation_energy_eV_at_250_C": {"r²SCAN+rVV10": 0.36, "rev-vdW-DF2": 0.33, "optB88-vdW": 0.42}, "log10_rate_constant_per_second": {"r²SCAN+rVV10": [9.0, 9.8, 10.3], "rev-vdW-DF2": [9.3, 10.0, 10.6], "optB88-vdW": [8.2, 9.2, 9.8], "spread": [1.1, 0.8, 0.8]}}, "log10_reverse_rate_constant_per_second": {"r²SCAN+rVV10": [1.3, 3.6, 5.2], "rev-vdW-DF2": [2.2, 4.3, 5.8], "optB88-vdW": [2.8, 4.8, 6.1], "spread": [1.5, 1.2, 0.9]}, "log10_chance_that_a_colliding_molecule_reacts_before_it_leaves": {"r²SCAN+rVV10": [0.0, 0.0, 0.0], "rev-vdW-DF2": [0.0, 0.0, 0.0], "optB88-vdW": [0.0, 0.0, 0.0], "spread": [0.0, 0.0, 0.0]}, "log10_rate_per_site_per_second": {"r²SCAN+rVV10": [4.1, 4.1, 4.0], "rev-vdW-DF2": [4.1, 4.1, 4.0], "optB88-vdW": [4.1, 4.1, 4.0], "spread": [0.0, 0.0, 0.0]}}]}}, "run_times": ["annealing of the layer with the learned potential PET-MAD and D3(BJ), 2 runs (114 to 128 atoms): 208 to 460 s each on 16 vCPUs (AMD EPYC, Intel Xeon).", "search for the precursor's poses on the layer with the learned potential PET-MAD and D3(BJ), 2 runs (152 to 166 atoms): 985 to 1,124 s each on 16 vCPUs (AMD EPYC).", "search for the precursor's reaction in the layer with the learned potential PET-MAD and D3(BJ), 2 runs (152 to 166 atoms): 2,628 to 3,186 s each on 16 vCPUs (AMD EPYC).", "r²SCAN+rVV10 relaxation of a molecule in the DFT code, with the learned potential PET-MAD choosing the steps (38 atoms): 99 s on 16 vCPUs (AMD EPYC).", "r²SCAN+rVV10 single point of a molecule in the DFT code, with a search for lower electronic states (38 atoms): 65 s on 16 vCPUs (AMD EPYC).", "r²SCAN+rVV10 relaxation, with the learned potential PET-MAD choosing the steps, 9 runs (114 to 166 atoms): 238 to 668 s each on 16 vCPUs (AMD EPYC, Intel Xeon).", "anneals by molecular dynamics, and relaxations with a learned potential, and not DFT, 5 runs (152 to 166 atoms): 125 to 211 s each on one shared H100.", "r²SCAN+rVV10 single point, with a search for lower electronic states, 8 runs (114 to 166 atoms): 1,606 to 5,638 s each on 16 vCPUs (AMD EPYC, Intel Xeon).", "r²SCAN+rVV10 search for a saddle in the DFT code, with the learned potential PET-MAD choosing the steps, 4 runs (152 to 166 atoms): 554 to 1,101 s each on 16 vCPUs (Intel Xeon).", "rev-vdW-DF2 single point, with a search for lower electronic states, 8 runs (114 to 166 atoms): 862 to 2,382 s each on 16 vCPUs (AMD EPYC, Intel Xeon).", "optB88-vdW single point, with a search for lower electronic states, 8 runs (114 to 166 atoms): 758 to 2,907 s each on 16 vCPUs (AMD EPYC, Intel Xeon).", "rev-vdW-DF2 single point of a molecule in the DFT code, with a search for lower electronic states (38 atoms): 35 s on 16 vCPUs (AMD EPYC).", "optB88-vdW single point of a molecule in the DFT code, with a search for lower electronic states (38 atoms): 25 s on 16 vCPUs (AMD EPYC)."]}